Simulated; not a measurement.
{"formula": "Ti2NiZn2", "space_group": "P4/nmm", "property": "plasma frequency and Fermi velocity", "method": {"name": "r²SCAN", "program": "The DFT code and BoltzTraP2 26.3.1", "known_error": "In our tests on 28 metals, its plasma frequencies missed the measured ones by 13% in the median and were mostly too high, most of all in the magnets Fe and FeSn, at 1.7 and 2.6 times the measured."}, "notes": ["BoltzTraP2 interpolated the bands from 544 irreducible k-points. The sums over the Fermi surface are at 300 K, without spin–orbit coupling. The plasma frequency is Drude's, unscreened. All electrons are taken to have one mean free path λ, which isn't calculated. Correlations that make electrons heavier are left out.", "These are the figures of the magnetic order that is given, and can change much with that order.", "The remaining notes are on the crystal's structure and ground state.", "r²SCAN can give a metal moments that are too large, or that the real one lacks, and can choose the wrong order."], "caution": "The crystal's structure or ground state is in some doubt; see the notes after the results.", "values": {"plasma_frequency_eV": 3.86, "rms_fermi_velocity_1e5_m_per_s": 3.88, "resistivity_times_mean_free_path_1e-16_ohm_m2": 13.7, "lowest_plasma_frequency_eV": 1.52, "highest_plasma_frequency_eV": 4.61, "resistivity_times_mean_free_path_along_best_axis_1e-16_ohm_m2": 9.68, "resistivity_times_mean_free_path_along_worst_axis_1e-16_ohm_m2": 82.3}, "structure": {"origin_choice": 2, "cell": {"a": 2.938, "c": 16.453}, "sites": [["Ti", "2c", 0.25, 0.25, 0.0553], ["Ti", "2c", 0.25, 0.25, 0.6617], ["Ni", "2c", 0.25, 0.25, 0.8558], ["Zn", "2c", 0.25, 0.25, 0.2295], ["Zn", "2c", 0.25, 0.25, 0.4516]], "relaxed_in": "r²SCAN", "starting_structure": "a calculated one, made by putting other elements into a structure from the Materials Project or the Crystallography Open Database and relaxing it with the learned potential PET-OMat"}, "ground_state": {"method": "r²SCAN", "program": "dft", "energy_above_hull_meV_per_atom": 74, "magnetic_order": "antiferromagnetic", "kind_of_order_is_decided_in_this_method": false}, "notes_on_the_results": {"notes": ["The plasma frequency is 4.61 eV in the ab plane and 1.52 along c, with a root mean square of 3.86. On their own k-mesh, these sums have 0.54 states per eV and atom at the Fermi level.", "The resistivity times λ is 9.68 × 10⁻¹⁶ Ω m² in the ab plane and 82.3 along c, with a harmonic mean of 13.7.", "The remaining notes are on the crystal's structure and ground state.", "The magnetic order is undecided, since the lowest states are too close to rank with confidence."]}, "run_times": {"this_property": ["r²SCAN single point with band energies, 8 runs (20 atoms, 288 k-points, spin-polarised): from 29 s (bands at 42 k-points) to 99 s (bands at 320 k-points) on 16 vCPUs (AMD EPYC), summing to 8.8 min.", "BoltzTraP2, band interpolation and Boltzmann transport, 4 runs (20 atoms, 24 bands): from 8 s (42 irreducible k-points) to 13 s (544 irreducible k-points) on 4 vCPUs (AMD EPYC), summing to 40 s.", "Together these used 2.4 vCPU-hours."]}}